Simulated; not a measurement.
{"formula": "Mn2Rh9Pd", "space_group": "P4/mmm", "property": "relaxed structure and formation energy", "method": {"name": "r²SCAN", "program": "dft", "known_error": "On magnetic metals in our tests, it missed measured formation enthalpies by 0.08 eV per atom and volumes by 2% on average. Its competing phases and elements may have used any of our builds. Put on one zero, their energies agreed within 0.13 meV per atom in nine of ten, but about one magnetic run in fifty ended in another state."}, "notes": ["A learned potential took the relaxation's first steps, and DFT finished it. No distortion of lower symmetry was looked for, except any that an order of spins or orbitals brings, so the crystal may be unstable against one.", "The hull is built from a list of measured and predicted phases of these elements, in the same method. Most of those were relaxed by a learned potential and then loosely by DFT, which in a few left the potential's cell as it was.", "In our tests the cohesive energies of 22 transition metals missed by 0.4 eV per atom on average, and a compound carries its elements' errors in proportion.", "The states at the Fermi level are averaged over about 0.1 eV.", "A label such as Rh1 counts that element's sites, in the structure's order.", "Our list of phases has no other structure of this formula, so none was compared.", "r²SCAN can give a metal moments that are too large, or that the real one lacks, and can choose the wrong order."], "values": {"formation_energy_eV_per_atom": -0.117, "energy_above_hull_meV_per_atom": 66, "cohesive_energy_eV_per_atom": 5.08, "band_gap_eV": 0.0, "states_at_fermi_level_per_eV_per_atom": 1.2, "unenhanced_sommerfeld_coefficient_mJ_per_K2_per_mol_of_atoms": 2.82, "density_g_per_cm3": 11.44, "volume_Å3_per_atom": 13.81, "magnetic_order": "antiferromagnetic", "kind_of_order_is_decided_in_this_method": true, "net_moment_μB_per_formula_unit": 0.0, "dimensions_of_bonding": 3, "is_polar": false, "nearest_neighbours_Å": {"Mn–Rh": 2.68, "Rh–Rh": 2.68, "Rh–Pd": 2.69}, "neighbours": {"Mn": "12 Rh (4 at 2.68 and 8 at 2.69 Å) [cuboctahedron]", "Rh1": "4 Pd at 2.69 Å and 8 Rh at 2.72 Å [cuboctahedron]", "Rh2": "8 Rh (4 at 2.68 and 4 at 2.69 Å) and 4 Mn at 2.69 Å [cuboctahedron]", "Rh3": "8 Rh (4 at 2.68 and 4 at 2.69 Å) and 4 Mn at 2.69 Å [cuboctahedron]", "Rh4": "2 Mn at 2.68 Å, 8 Rh (6 at 2.69 and 2 at 2.72 Å) and 2 Pd at 2.72 Å [cuboctahedron]", "Pd": "12 Rh (4 at 2.69 and 8 at 2.72 Å) [cuboctahedron]"}, "shortest_distances_of_other_pairs_Å": {"Mn–Mn": 3.8, "Pd–Pd": 3.8, "Mn–Pd": 3.82}, "lowest_mixture_of_other_formulas": [{"formula": "MnRh7", "space_group": "Fm-3m", "share_of_atoms": 0.857, "formation_energy_eV_per_atom": -0.129, "structure_is_by_analogy": true}, {"formula": "Mn7Pd9", "space_group": "I4/mmm", "share_of_atoms": 0.114, "formation_energy_eV_per_atom": -0.521, "structure_is_from": "the Materials Project"}, {"formula": "MnPd2", "space_group": "Pnma", "share_of_atoms": 0.029, "formation_energy_eV_per_atom": -0.454, "structure_is_from": "the Materials Project"}], "energy_above_that_mixture_meV_per_atom": 66}, "structure": {"cell": {"a": 3.803, "c": 11.462}, "sites": [["Mn", "2g", 0, 0, 0.3336], ["Rh", "1c", 0.5, 0.5, 0], ["Rh", "2e", 0, 0.5, 0.5], ["Rh", "2h", 0.5, 0.5, 0.3347], ["Rh", "4i", 0, 0.5, 0.1692], ["Pd", "1a", 0, 0, 0]], "relaxed_in": "r²SCAN", "before_relaxation": {"source": "a calculated one from the Alexandria database", "space_group": "P4/mmm", "cell": {"a": 3.83, "c": 11.481}, "sites": [["Mn", "2g", 0, 0, 0.3341], ["Rh", "1c", 0.5, 0.5, 0], ["Rh", "2e", 0, 0.5, 0.5], ["Rh", "2h", 0.5, 0.5, 0.3351], ["Rh", "4i", 0, 0.5, 0.1721], ["Pd", "1a", 0, 0, 0]]}}, "notes_on_the_results": {"notes": ["The formation energy is relative to antiferromagnetic δ-Mn (lower in r²SCAN than its usual form), fcc Rh and fcc Pd (ferromagnetic in r²SCAN, unlike the real metal; the moments lower that metal by about 10 meV per Pd atom)."]}, "run_times": {"relaxation_and_ground_state": ["The learned potential PET-OMat, first guess at the structure, which DFT may not use (12 atoms): 10 s on 4 vCPUs (AMD EPYC).", "r²SCAN single point, 2 runs (12 atoms, spin-polarised): 40 s (50 k-points) and 73 s (256 k-points, light settings) on 4 vCPUs (Intel Xeon).", "r²SCAN relaxation, 2 runs (spin-polarised): 46 s (24 atoms, 128 k-points, 4 steps) and 66 s (12 atoms, 256 k-points, 5 steps) on 16 vCPUs (Intel Xeon).", "r²SCAN single point, 2 runs (12 atoms, 256 k-points, spin-polarised, light settings): 33 to 38 s each on 4 vCPUs (Intel Xeon).", "r²SCAN single point, 12 runs (spin-polarised): from 13 s (24 atoms, 128 k-points, light settings) to 84 s (24 atoms, 324 k-points) on 16 vCPUs, summing to 6.3 min.", "r²SCAN single point with band energies (24 atoms, 324 k-points, bands at 77 k-points, spin-polarised): 93 s on 16 vCPUs (Intel Xeon).", "Together these used 2.8 vCPU-hours."]}}